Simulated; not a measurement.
{"formula": "Gd3YO6", "space_group": "Cmc2_1", "property": "spontaneous polarisation and its reversal", "method": {"name": "r²SCAN, by the Berry phase along a path from a relaxed non-polar structure, at 0 K", "program": "The DFT code, with our own scripts for that structure, the path, the branch and the barrier", "known_error": "The error of these figures isn't known, since our tests against measurement counted no such run."}, "notes": ["Of five far references that were found, DFT was given only the one that a learned potential, PET-OMat, chose after relaxing each itself. No value here is the potential's.", "References were sought only in the crystal's primitive cell. An antipolar order that needs a larger cell wasn't tried, and could lie far lower, even below the crystal.", "The search can miss a real ferroelectric, as in our tests it did NaNO₂, which reverses by turning its groups.", "The remaining notes are on the crystal's structure and ground state.", "The gap in r²SCAN is typically 20 to 30% too narrow, by our tests.", "r²SCAN can choose the wrong magnetic order, or give one to a crystal that really has none."], "caution": "Some of these results are doubtful; see the notes after them.", "structure": {"cell": {"a": 9.054, "b": 11.255, "c": 5.751}, "sites": [["Gd", "4a", 0, 0.1023, 0], ["Gd", "8b", 0.2008, 0.3876, 0.0547], ["Y", "4a", 0, 0.3372, 0.567], ["O", "4a", 0, 0.2774, 0.2086], ["O", "4a", 0, 0.484, 0.8416], ["O", "8b", 0.1609, 0.2411, 0.7661], ["O", "8b", 0.162, 0.0173, 0.273]], "relaxed_in": "r²SCAN", "starting_structure": "a calculated one from the Alexandria database"}, "values": {"spontaneous_polarisation_μC_per_cm2": null, "switching_barrier_upper_bound_meV_per_atom": null, "polar_well_depth_upper_bound_meV_per_atom": null, "ideal_switching_field_upper_bound_MV_per_cm": null}, "ground_state": {"method": "r²SCAN", "program": "dft", "energy_above_hull_meV_per_atom": 82, "magnetic_order": "antiferromagnetic", "kind_of_order_is_decided_in_this_method": false}, "notes_on_the_results": {"notes": ["This run failed a check, so its figures are only in these notes, as calculated, and aren't given as values. The route that was found is so long and so high that it says little of the crystal's own polarisation.", "The polarisation came out as 20.1 μC/cm², along +c. The polarisation is the change from the reference, a non-polar structure halfway to the reversed crystal, on the one branch that the Berry phase follows over 10 points of a path from there to the crystal, which are interpolated and not relaxed. It is the charge that this route carries, and one that moves other atoms, or turns whole molecules, can give another size or the opposite sign.", "Relaxed with its symmetry held, the reference has space group C2/c, and came out 276 meV per atom above the crystal.", "With its own axes and origin, it has a = 9.19 Å, b = 10.41 Å, c = 6.512 Å and beta = 112.18°, with Gd at 4a (0, 0, 0), Gd at 8f (0.1183, 0.3702, 0.5211), Y at 4c (0.25, 0.25, 0), O at 4e (0, 0.5021, 0.25), O at 4e (0, 0.7486, 0.25), O at 8f (0.1512, 0.23, 0.2577) and O at 8f (0.189, 0.0318, 0.8722).", "From the reference to the crystal, the crystal's sites move along the polarisation by Gd1 0.00, Gd2 +0.13, Y +0.26, O1 −0.32, O2 +1.11, O3 −0.05 and O4 −0.34 Å, measured from the mean of the O atoms. The largest shift in any direction is 1.32 Å, of Gd.", "Barrier to reversal: 276 meV per atom, since the reference is the top of the path. Another route could be easier.", "Ideal switching field: 454 MV/cm, from the path's steepest slope of the energy against the polarisation, with the whole crystal turning over at once. That is 3.0 times the path's mean slope, against 1.5 in a simple double well. Much of it may therefore arise because the points between the ends aren't relaxed. Real crystals switch at far lower fields, by moving the walls between domains, if they don't break down first.", "The path has a gap at every point that was calculated, and the reference's is 3.06 eV.", "The search found only far references, which take a large shear, or a shift of over 1.2 Å for some atom or 0.56 Å as a root mean square. A real crystal may well not switch by so long a route.", "The remaining notes are on the crystal's structure and ground state.", "Another structure of this formula, one from the Materials Project in space group R-3, lies 67 meV per atom below the crystal.", "The magnetic order is undecided, since the lowest states are too close to rank with confidence."]}, "run_times": {"this_property": ["The learned potential PET-OMat, screening of polarisation-switching paths (20 atoms, 5 paths): 59 s on 4 vCPUs (AMD EPYC).", "r²SCAN relaxation, 2 runs (20 atoms, 36 k-points, spin-polarised): 15 s (2 steps) and 48 s (11 steps) on 16 vCPUs (AMD EPYC).", "r²SCAN single point (20 atoms, 144 k-points, spin-polarised): 34 s on 16 vCPUs (AMD EPYC).", "r²SCAN single point with band energies, 2 runs (20 atoms, 144 k-points, spin-polarised): 34 s (bands at 7 k-points) and 53 s (bands at 144 k-points) on 16 vCPUs (AMD EPYC).", "r²SCAN single point with Berry-phase polarisation, 10 runs (20 atoms, 80 k-points, spin-polarised): 23 to 42 s each on 16 vCPUs (AMD EPYC), summing to 5.7 min.", "Together these used 2.4 vCPU-hours."]}}